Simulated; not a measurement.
{"formula": "Cu2PdTe2Se", "space_group": "C2/m", "property": "electric field gradients and quadrupole couplings", "method": {"name": "r²SCAN", "program": "dft", "known_error": "In our tests on 74 crystals, 83 quadrupole couplings of various elements lay typically 10% from the measured ones, and within 25% four times in five, though small ones can be far off."}, "notes": ["The gradients are for atoms at rest. Vzz is the tensor's principal value of largest size. A coupling is the size of eQVzz/h, for the isotope's tabulated quadrupole moment Q (Stone, IAEA, INDC(NDS)-0833, 2021). A site's number counts its element's sites in the structure's order.", "Spin–orbit coupling is left out, which can move the gradients at and beside Te. In our tests it moved some heavy elements' by next to nothing, and Bi's in Bi₂Se₃ by over half."], "caution": "Some of these results are doubtful; see the notes after them.", "values": {"sites": {"Cu1": {"Vzz_1e21_V_per_m2": 1.6, "asymmetry": 0.39, "Vzz_axis": "along b", "isotope": "63Cu", "quadrupole_coupling_size_MHz": 8.49, "highest_NQR_line_MHz": 4.35}, "Cu2": {"Vzz_1e21_V_per_m2": -1.44, "asymmetry": 0.21, "Vzz_axis": "at 34° to its shortest bond (to Te)", "isotope": "63Cu", "quadrupole_coupling_size_MHz": 7.68, "highest_NQR_line_MHz": 3.87}, "Pd": {"Vzz_1e21_V_per_m2": null}, "Te1": {"Vzz_1e21_V_per_m2": -18.3, "asymmetry": 0.07}, "Te2": {"Vzz_1e21_V_per_m2": 35.6, "asymmetry": 0.94}, "Se": {"Vzz_1e21_V_per_m2": -11.5, "asymmetry": 0.62}}}, "structure": {"cell": {"a": 18.539, "b": 3.802, "c": 7.953, "beta": 99.46}, "sites": [["Cu", "4i", 0.0313, 0, 0.1616], ["Cu", "4i", 0.2968, 0, 0.5551], ["Pd", "4i", 0.3465, 0, 0.8827], ["Te", "4i", 0.2481, 0, 0.2394], ["Te", "4i", 0.4407, 0, 0.617], ["Se", "4i", 0.0991, 0, 0.9286]], "relaxed_in": "r²SCAN", "starting_structure": "a calculated one from the Open Quantum Materials Database"}, "ground_state": {"method": "r²SCAN", "program": "dft", "energy_above_hull_meV_per_atom": 83, "magnetic_order": "none"}, "notes_on_the_results": {"notes": ["In 10²¹ V/m², Vzz comes out as −2.1 (asymmetry 0.63) at Pd. That isn't given as a value, since it's what is left of large parts that cancel, on which our codes have disagreed.", "By Löwdin's projections, Cu1's d orbitals hold 9.72 electrons, and dxy + dx²−y² − (dxz + dyz)/2 − dz² is −0.04, with z along the axis of Vzz; Cu2's d orbitals hold 9.77 electrons, and dxy + dx²−y² − (dxz + dyz)/2 − dz² is +0.04, with z along the axis of Vzz. These counts move charge from anions to cations, so they compare only between sites with like neighbours, and to about 0.03 electron. A positive imbalance makes Vzz more positive, but uneven p orbitals, which aren't counted, often outweigh it.", "At Te1, Te2 and Se, a coarser mesh of k-points may change the gradient by up to a quarter, or by 0.04 × 10²¹ V/m² where it is small.", "Where the asymmetry is near 1, Vzz's sign and axis say little.", "The remaining notes are on the crystal's structure and ground state.", "The crystal's relaxation moved far from the starting structure."]}, "run_times": {"this_property": ["r²SCAN single point with electric field gradients, 2 runs (12 atoms): 32 s (360 k-points) and 42 s (756 k-points) on 16 vCPUs (Intel Xeon).", "r²SCAN single point (12 atoms, 360 k-points): 37 s on 16 vCPUs (Intel Xeon).", "Together these used 30 vCPU-minutes."]}}